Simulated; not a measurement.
{"formula": "ScTi2Ta", "space_group": "P4/mmm", "property": "plasma frequency and Fermi velocity", "method": {"name": "r²SCAN", "program": "The DFT code and BoltzTraP2 26.3.1", "known_error": "In our tests on 28 metals, its plasma frequencies missed the measured ones by 13% in the median and were mostly too high, most of all in the magnets Fe and FeSn, at 1.7 and 2.6 times the measured."}, "notes": ["BoltzTraP2 interpolated the bands from 135 irreducible k-points. The sums over the Fermi surface are at 300 K, without spin–orbit coupling. The plasma frequency is Drude's, unscreened. All electrons are taken to have one mean free path λ, which isn't calculated. Correlations that make electrons heavier are left out.", "These are the figures of the magnetic order that is given, and can change much with that order.", "The remaining notes are on the crystal's structure and ground state.", "r²SCAN can give a metal moments that are too large, or that the real one lacks, and can choose the wrong order."], "caution": "The crystal's structure or ground state is in some doubt; see the notes after the results.", "structure": {"cell": {"a": 3.404, "c": 6.723}, "sites": [["Sc", "1a", 0, 0, 0], ["Ti", "2h", 0.5, 0.5, 0.287], ["Ta", "1b", 0, 0, 0.5]], "relaxed_in": "r²SCAN", "starting_structure": "a calculated one from the Alexandria database"}, "values": {"plasma_frequency_eV": 2.92, "rms_fermi_velocity_1e5_m_per_s": 2.42, "resistivity_times_mean_free_path_1e-16_ohm_m2": 15.1, "lowest_plasma_frequency_eV": 2.88, "highest_plasma_frequency_eV": 3.02, "resistivity_times_mean_free_path_along_best_axis_1e-16_ohm_m2": 15.0, "resistivity_times_mean_free_path_along_worst_axis_1e-16_ohm_m2": 15.4, "spin_polarisation_of_current_percent": -7}, "ground_state": {"method": "r²SCAN", "program": "dft", "energy_above_hull_meV_per_atom": 102, "magnetic_order": "ferrimagnetic"}, "notes_on_the_results": {"notes": ["The plasma frequency is 2.88 eV in the ab plane and 3.02 along c, with a root mean square of 2.92.", "The resistivity times λ is 15.0 × 10⁻¹⁶ Ω m² in the ab plane and 15.4 along c, with a harmonic mean of 15.1.", "The mean plasma frequency is 2.00 eV for the majority spin and 2.13 eV for the minority spin, which add in squares. In these sums the two spins have 0.59 and 0.49 states per eV and atom, with root-mean-square velocities of 2.24 and 2.63 × 10⁵ m/s. With one relaxation time, the current's spin polarisation is 7%, in favour of the minority spin.", "The remaining notes are on the crystal's structure and ground state.", "In its magnetic order, a distortion shifts atoms by up to 0.03 Å, which is averaged out in the structure that is given."]}, "run_times": {"this_property": ["r²SCAN single point with band energies, 3 runs (8 atoms, 576 k-points, spin-polarised): from 10 s (bands at 60 k-points) to 20 s (bands at 135 k-points) on 16 vCPUs, summing to 46 s.", "BoltzTraP2, band interpolation and Boltzmann transport, 2 runs (8 atoms, 18 bands): 4 s (60 irreducible k-points) and 5 s (135 irreducible k-points) on 4 vCPUs (Intel Xeon).", "Together these used 13 vCPU-minutes."]}}